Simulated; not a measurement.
{"formula": "Ba3SrIn", "space_group": "Pmma", "property": "orbital make-up of the electronic states", "method": {"name": "r²SCAN, with Löwdin's projections of the states", "program": "our DFT code", "known_error": "In our tests on 61 crystals, our DFT code and VASP agreed within 0.05 eV on a centre and 1 point on a share nine times in ten, but another choice of orbitals often changes a share by 10 to 60% of itself, and typically moves a centre by 0.1 eV, or by 0.3 for an early metal's d and 0.7 for a metal's p."}, "notes": ["Our DFT code projects the states on free atoms' orbitals, made orthogonal by Löwdin's method, and our own script averages over energy, so counts and shares are approximate.", "A shell's centre is the mean energy of the middle 80% of its filled states, over all its element's atoms, and its marks are the means around their 10% and 90% points. Its count includes its share of the bonds, so a formally empty shell has one too.", "Energies are from the Fermi level, and states are counted down to −17 eV. A shell may have gaps between its marks, so its centre is a mean and needn't be a level. Weight in a distant band can pull a mark far out, and the centre too.", "Densities of states are of both spins, and are converged to about 5%, except beside narrow peaks and in dips. Those at the Fermi level are averaged over about 0.1 eV, so beside a steep edge they take in its tail.", "The rest of the states lies in shells that aren't named, such as most elements' outer s, or in no orbital, as between the atoms. Most metals' empty p shells aren't projected on, so their neighbours' counts and shares take in part of that weight.", "The empty d shells of Ba and Sr are projected on for the shares, and not for the counts.", "The d shells of Ba and Sr are wide enough to take in part of the neighbours' states, so their weight at the Fermi level can be too high.", "These states are calculated without spin–orbit coupling, which would split Ba 5p and In 5p."], "caution": "The crystal's structure or ground state is in some doubt; see the notes after the results.", "values": {"filled_shells": {"Ba 5p": {"electrons_per_atom": 6.0, "centre_eV": -14.54, "lower_mark_eV": -14.8, "upper_mark_eV": -14.2}, "In 5s": {"electrons_per_atom": 1.8, "centre_eV": -4.94, "lower_mark_eV": -5.4, "upper_mark_eV": -3.3}, "In 5p": {"electrons_per_atom": 3.2, "centre_eV": -0.84, "lower_mark_eV": -3.2, "upper_mark_eV": -0.2}}, "states_at_the_fermi_level_per_eV_per_atom": 0.59, "mean_states_per_eV_per_atom_in_ranges_from_the_fermi_level": {"−1.5 to 0 eV": 0.96, "−0.3 to 0 eV": 0.79, "0 to 0.3 eV": 0.72, "0 to 1.5 eV": 1.3}, "shares_at_the_fermi_level_percent": {"Ba 5d": 49, "In 5p": 22, "Sr 4d": 14, "In 5s": 1, "the rest": 13}, "states_at_the_fermi_level_per_eV_per_atom_of_its_element": {"Ba 5d": 0.48, "Sr 4d": 0.42, "In 5s": 0.022, "In 5p": 0.66}}, "structure": {"cell": {"a": 11.978, "b": 4.288, "c": 10.361}, "sites": [["Ba", "2e", 0.25, 0, 0.0439], ["Ba", "4i", 0.0463, 0, 0.7229], ["Sr", "2f", 0.25, 0.5, 0.4203], ["In", "2b", 0, 0.5, 0]], "relaxed_in": "r²SCAN", "starting_structure": "a calculated one from the Alexandria database"}, "ground_state": {"method": "r²SCAN", "program": "our DFT code", "energy_above_hull_meV_per_atom": 31, "magnetic_order": "antiferromagnetic"}, "notes_on_the_results": {"notes": ["Within 1.5 eV of the Fermi level the density of states, per eV and atom and averaged over about 0.1 eV, is highest (1.63) at +0.75 eV. Within 1.5 eV of the Fermi level it is lowest (0.57) at +0.05 eV.", "The remaining notes are on the crystal's structure and ground state.", "Only some starts reach its moments, and DFT often gives such a metal moments that the real one lacks, so this one's may not be real."]}, "run_times": {"this_property": ["Our DFT code, r²SCAN single point with density of states, 2 runs (20 atoms, 72 k-points, 360-point k-mesh for the density of states, spin-polarised): 4.0 to 6.2 min each on 16 vCPUs.", "Of these, the runs added for the analysis of the shells (methods run: r²SCAN) used 99 vCPU-minutes.", "Of these, the runs added for the analysis of the Fermi level (methods run: r²SCAN) used 64 vCPU-minutes.", "A calculation may also rest on runs that weren't added for it."]}}